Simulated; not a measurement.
{"formula": "Pd7Ga", "space_group": "Fm-3m", "property": "Bader charges", "method": {"name": "r²SCAN, with Bader's analysis of the density", "program": "our DFT code", "known_error": "In our tests on over 100 crystals, our DFT code's and VASP's mean charges of an element differed by 0.01 e in the median, and by about 0.3 e at most, in perchlorates, where our DFT code's match a calculation with all the electrons."}, "notes": ["Sites are numbered by element in the order of the structure's list, and are given only where an element's atoms differ by 0.05 e or more.", "A Bader charge is not an oxidation state: in a salt it's usually smaller, and in an alloy it also counts how the atoms share the space.", "Our own script averages the atoms' charges, and gives any maximum of the density on a bond between two like atoms of a non-metal or metalloid to those atoms.", "Electrons between the atoms, as in an electride, count as an atom's unless the density has a maximum there."], "structure": {"cell": {"a": 7.787}, "sites": [["Pd", "4a", 0, 0, 0], ["Pd", "24d", 0, 0.25, 0.25], ["Ga", "4b", 0.5, 0.5, 0.5]], "relaxed_in": "r²SCAN", "starting_structure": "a calculated one from the Alexandria database"}, "values": {"mean_charges_e": {"Pd": -0.1, "Ga": 0.68}, "charges_of_unlike_sites_e": {"Pd1": -0.02, "Pd2": -0.11}, "mean_basin_volumes_Å3": {"Pd": 15.1, "Ga": 12.1}}, "ground_state": {"method": "r²SCAN", "program": "our DFT code", "energy_above_hull_meV_per_atom": 25, "magnetic_order": "none"}, "run_times": {"this_property": ["Our DFT code, r²SCAN single point with Bader charges (8 atoms, 9×9×9 k-mesh): 11 s on 4 vCPUs (AMD EPYC)."]}}